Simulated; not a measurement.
{"formula": "In2GaAlS4", "space_group": "I-4", "property": "Bader charges", "method": {"name": "r²SCAN+rVV10, with Bader's analysis of the density", "program": "our DFT code", "known_error": "In our tests on over 100 crystals, our DFT code's and VASP's mean charges of an element differed by 0.01 e in the median, and by about 0.3 e at most, in perchlorates, where our DFT code's match a calculation with all the electrons."}, "notes": ["A Bader charge is not an oxidation state: in a salt it's usually smaller, and in an alloy it also counts how the atoms share the space.", "Our own script averages the atoms' charges, and gives any maximum of the density on a bond between two like atoms of a non-metal or metalloid to those atoms.", "The remaining notes are on the crystal's structure and ground state.", "The gap in r²SCAN+rVV10 is typically 20 to 30% too narrow, by our tests."], "values": {"mean_charges_e": {"In": 0.7, "Ga": 1.31, "Al": 2.33, "S": -1.26}, "mean_basin_volumes_Å3": {"In": 27.8, "Ga": 12.6, "Al": 5.4, "S": 29.8}}, "structure": {"cell": {"a": 6.903, "c": 8.085}, "sites": [["In", "2a", 0, 0, 0], ["In", "2c", 0, 0.5, 0.25], ["Ga", "2b", 0, 0, 0.5], ["Al", "2d", 0, 0.5, 0.75], ["S", "8g", 0.156, 0.2509, 0.6274]], "relaxed_in": "r²SCAN+rVV10", "starting_structure": "a calculated one from the Alexandria database"}, "ground_state": {"method": "r²SCAN+rVV10", "program": "our DFT code", "energy_above_hull_meV_per_atom": 147, "magnetic_order": "none"}, "run_times": {"this_property": ["Our DFT code, r²SCAN+rVV10 single point with Bader charges (8 atoms, 192 k-points): 15 s on 4 vCPUs (AMD EPYC)."]}}